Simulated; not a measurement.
{"formula": "LaCuOTe", "space_group": "P4/nmm", "property": "the gap and the moments in a hybrid functional", "method": {"name": "a hybrid functional, starting from the crystal as relaxed in r²SCAN", "program": "dft", "settings": {"hybrid": "r2SCAN0"}, "run_in": "r²SCAN0", "as_run": ["The DFT code calculated the crystal as relaxed in r²SCAN, with no atom moved, in r²SCAN0, which has 25% exact exchange at every range, with the rest of exchange and correlation from r²SCAN."], "in_general": "Bands and any moments are made self-consistent in the hybrid from the ground state's magnetic order, with atoms held and without spin–orbit coupling. The less a crystal screens, the more exact exchange it needs. In our tests against 125 nonmagnetic solids' measured gaps, HSE06 was mostly nearer where PBE0 gave under 5 eV, which averaged 0.5 too wide. PBE0 was nearer above. Beyond 6.5 eV both fell short. The DFT code gives the levels and the moments, and our own scripts find the band edges among them.", "caveats": ["Spin–orbit coupling, which is left out, may narrow this gap. In our tests on 257 tellurides, pooled over methods from PBE and r²SCAN to hybrids and G₀W₀, it took 0.2 eV off the gap in the median, and up to 0.6."]}, "notes": ["The DFT code calculated the crystal as relaxed in r²SCAN, with no atom moved, in r²SCAN0, which has 25% exact exchange at every range, with the rest of exchange and correlation from r²SCAN."], "structure": {"origin_choice": 2, "cell": {"a": 4.178, "c": 9.376}, "sites": [["La", "2c", 0.25, 0.25, 0.3737], ["Cu", "2a", 0.75, 0.25, 0], ["O", "2b", 0.75, 0.25, 0.5], ["Te", "2c", 0.25, 0.25, 0.8266]], "relaxed_in": "r²SCAN", "starting_structure": "a calculated one from the Materials Project"}, "values": {"band_gap_by_r²SCAN0_in_eV": 3.13}, "notes_on_the_results": {"notes": ["Band gap (r²SCAN0): 3.13 eV, direct, at Γ. Spin–orbit coupling, which is left out, may narrow this gap. In our tests on 257 tellurides, pooled over methods from PBE and r²SCAN to hybrids and G₀W₀, it took 0.2 eV off the gap in the median, and up to 0.6. r²SCAN's own gap is 1.48 eV, and direct."]}, "run_times": {"this_calculation": ["r²SCAN0 single point with band energies (8 atoms, 147 k-points, bands at 3 k-points): 31 s on 16 vCPUs (AMD EPYC)."]}}